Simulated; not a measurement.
{"formula": "YCoO3", "space_group": "Pnma", "property": "self-trapping of a carrier as a small polaron", "of": {"carrier": "electron"}, "method": {"name": "r²SCAN supercell at one k-point, searched from several distortions in PBEsol, with the carrier's self-interaction avoided by taking its energy from an orbital of the distorted, neutral cell and its forces from a run with a twentieth of it, and corrected for the cell's size", "program": "VASP 6.6.1, with our DFT code for the permittivities, and pydefect 0.10.1 for the correction", "known_error": "In 34 cases in oxides and halides, of which only three were free holes, it agreed with measurement on whether a carrier traps itself."}, "notes": ["The remaining notes are on the crystal's structure and ground state.", "A real form can lie above another if it is made at high pressure or temperature. DFT can also misrank two forms, as r²SCAN puts rutile above anatase, and hcp Co above bcc."], "caution": "The crystal's structure or ground state is in some doubt; see the notes after the results.", "values": {"trapping_energy_eV": null}, "structure": {"cell": {"a": 5.413, "b": 7.358, "c": 5.131}, "sites": [["Y", "4c", 0.0697, 0.25, 0.4816], ["Co", "4a", 0, 0, 0], ["O", "4c", 0.4739, 0.25, 0.5968], ["O", "8d", 0.2, 0.5488, 0.6945]], "relaxed_in": "r²SCAN", "starting_structure": "a calculated one from the Materials Project"}, "ground_state": {"method": "r²SCAN", "program": "our DFT code", "energy_above_hull_meV_per_atom": 14, "magnetic_order": "none"}, "notes_on_the_results": {"notes": ["The supercell has 80 atoms, and its images lie 10.3 Å apart. In that cell, at one mean-value k-point, away from Γ, VASP relaxed two starting distortions with PBEsol, in which none gave a state that counts as trapped, and then the likeliest of them with r²SCAN. In r²SCAN, at that k-point, the undistorted cell's lowest empty orbital is 83% on Co and 15% on O, counting only what lies within spheres about the atoms, which would miss much of it if it is s-like. The electron's level is the energy of the lowest empty orbital of the distorted, neutral cell.", "Self-trapping energy: not settled, since an electron can make low-spin Co high-spin, which this method can't follow. In LiCoO₂, it binds one by only 0.3 eV, where HSE06 gives 1.35 (Hoang and Johannes, 2014).", "No starting structure that finished left the electron localised.", "The remaining notes are on the crystal's structure and ground state.", "The crystal lies 14 meV per atom above another structure of this formula, one from our own calculations in space group P2_1/m.", "At its size, the gap in r²SCAN is typically 20 to 40% too narrow, by our tests, and can be under half the real one."]}, "run_times": {"this_property": ["Our DFT code, r²SCAN single point, 2 runs (20 atoms): 9 s (54 k-points) and 15 s (200 k-points) on 4 vCPUs (AMD EPYC).", "Our DFT code, r²SCAN DFPT Γ-point phonons, permittivity and Born charges with their ground state (20 atoms, 120 k-points, further k-points of its own for the field's response): 3.2 min on 16 vCPUs (AMD EPYC).", "pydefect, finite-size charge corrections, 2 runs: 3 s each on 4 vCPUs (Intel Xeon)."]}}